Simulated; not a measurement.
{"formula": "CoCr2O4", "space_group": "Fd-3m", "property": "relaxed structure and ground state", "method": {"name": "revPBE+D3", "program": "dft", "in_general": "The crystal is relaxed with density functional theory in a plane-wave PAW code, using revPBE+D3, with spin. That is revPBE, a GGA functional, with the D3(BJ) correction for dispersion forces. DFT starts from a learned potential's guess (PET-MAD or PET-OMat) where that lies near the starting structure, and from the starting structure too where the guess goes far. A few collinear magnetic orders are tried wherever a moment survives, and the relaxation keeps the starting symmetry unless such an order lowers it. All this is at 0 K, for perfectly ordered crystals, without zero-point energy, spin–orbit coupling or a Hubbard U."}, "caution": "Some of these results are doubtful; see the notes after them.", "structure": {"origin_choice": 2, "cell": {"a": 8.304}, "sites": [["Co", "8a", 0.125, 0.125, 0.125], ["Cr", "16d", 0.5, 0.5, 0.5], ["O", "32e", 0.2605, 0.2605, 0.2605]], "relaxed_in": "revPBE+D3", "starting_structure": "a measured one from the Crystallography Open Database", "before_relaxation": {"space_group": "Fd-3m", "origin_choice": 2, "cell": {"a": 8.335}, "sites": [["Co", "8a", 0.125, 0.125, 0.125], ["Cr", "16d", 0.5, 0.5, 0.5], ["O", "32e", 0.261, 0.261, 0.261]]}}, "values": {"volume_Å3_per_atom": 10.23, "density_g_per_cm3": 5.26, "formation_energy_eV_per_atom": -1.572, "band_gap_eV": 0.62, "least_direct_gap_eV": 0.68, "magnetic_order": "ferrimagnetic", "net_spin_moment_μB_per_formula_unit": 0.0, "largest_atomic_spin_moment_μB": 2.32}, "measured": ["Measured at an unlisted temperature: a = 8.335 Å (Polyhedron, 1986; COD 9013147). The relaxed volume is 1.1% smaller. In the measured cell, the relaxed fractional coordinates put every atom within 0.01 Å of its measured place."], "notes_on_the_results": {"notes": ["Relaxed CoCr₂O₄: space group Fd-3m, 14 atoms in the primitive cell, 10.23 Å³ per atom, 5.26 g/cm³", "Neighbours: Co has 4 O at 1.95 Å [CoO₄ tetrahedron]. Cr has 6 O at 1.99 Å [CrO₆ octahedron, angles 85 to 95°]. O has 1 Co at 1.95 Å and 3 Cr at 1.99 Å. The shortest Cr–Cr distance is 2.94 Å, Co–Cr 3.44 Å and Co–Co 3.60 Å.", "Formation energy: −1.572 eV per atom, from ferromagnetic hcp Co (space group P6_3/mmc), antiferromagnetic bcc Cr (space group Im-3m) and O₂ molecules.", "D3's coefficients for Co aren't steady in this crystal. As its lengths go from 85% to 102%, their change moves D3's energy by 33 meV per atom, by the program s-dftd3. In our tests of HSE06+D3, crystals in which it moved by over 8 meV per atom typically came out 2% larger in volume than in r²SCAN+rVV10, and others 3% smaller. So this cell and its energy may be false.", "Magnetism: ferrimagnetic, with no net moment. Spins are opposed in half of the Cr–Cr pairs at 2.94 Å and in 3/4 of the Co–Cr pairs at 3.44 Å. The moments within atomic spheres, whose radii are about 0.4 of each atom's shortest bond and so grow with it, are Co 2.24; Cr 2.32 and −2.30; O 0.06 μB.", "This is the lowest state found from 11 collinear starts. On the structure relaxed from parallel spins, rougher runs with fewer k-points give the states these energies in meV per Co or Cr atom, by the share of pairs that are opposed: Co opposed to Cr (none of Cr–Cr at 2.96 Å, all of Co–Cr at 3.47 Å and none of Co–Co at 3.62 Å), −137; this order (half of Cr–Cr at 2.96 Å, 3/4 of Co–Cr at 3.47 Å and none of Co–Co at 3.62 Å), −133; 2/3 of Cr–Cr at 2.96 Å, half of Co–Cr at 3.47 Å and all of Co–Co at 3.62 Å, −115; parallel, 0. With each relaxed and with the full k-points, this state lies 145 meV per Co or Cr atom below parallel spins. The order that is lowest in the list ends 3.9 meV per Co or Cr atom above this one. The list leaves out further states, from −114 up.", "This order strains the crystal by up to 1.6% and shifts atoms by up to 0.01 Å, which is averaged out in the structure above.", "Band gap (revPBE+D3): 0.62 eV, indirect, from a point near k = (0.78, 0.41, 0.11) to X. Both edges belong to the spin of the negative moments. The least direct gap within one spin is 0.68 eV, at X. Here k is in the reciprocal axes of the conventional cell."], "on_the_method": {"caveats": ["D3's coefficients for Co aren't steady in this crystal. As its lengths go from 85% to 102%, their change moves D3's energy by 33 meV per atom, by the program s-dftd3. In our tests of HSE06+D3, crystals in which it moved by over 8 meV per atom typically came out 2% larger in volume than in r²SCAN+rVV10, and others 3% smaller. So this cell and its energy may be false.", "D3's coefficients change steeply with this crystal's size, which may have given it a false cell, energy, modulus or magnetic order."]}}, "run_times": {"this_calculation": ["revPBE+D3 single point, 21 runs: from 2 s (14 atoms, 5×5×5 k-mesh, light settings) to 89 s (28 atoms, 54 k-points, spin-polarised, light settings) on 4 vCPUs, summing to 7.2 min.", "revPBE+D3 relaxation, 3 runs (14 atoms, 5×5×5 k-mesh, spin-polarised): from 17 s (4 steps) to 44 s (5 steps) on 4 vCPUs (AMD EPYC), summing to 86 s.", "revPBE+D3 relaxation (28 atoms, 64 k-points, spin-polarised, 7 steps): 5.7 min on 16 vCPUs (Intel Xeon).", "revPBE+D3 single point with band energies (14 atoms, 7×7×7 k-mesh, bands at 105 k-points, spin-polarised): 9 s on 16 vCPUs (AMD EPYC).", "revPBE+D3 single point with band energies (14 atoms, 7×7×7 k-mesh, bands at 39 k-points, spin-polarised): 29 s on 4 vCPUs (AMD EPYC).", "s-dftd3, D3 dispersion energies at several volumes (14 atoms): 1 s on 4 vCPUs (AMD EPYC).", "Together these used 2.2 vCPU-hours."]}}